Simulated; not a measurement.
{"formula": "NaSr2LaSe4", "space_group": "P2/m", "property": "band gap", "method": {"name": "HSE06, without phonons or spin–orbit coupling, but for the values that name the coupling", "program": "dft", "known_error": "In our tests on 150 semiconductors to which it gave 1 to 4 eV, HSE06 missed the measured gap by 0.3 eV on average, and was up to about 1 eV too narrow in ionic ones."}, "notes": ["The change that spin–orbit coupling makes to the gap is from HSE06 made self-consistent with it.", "In our tests on 16 gaps under 4 eV, HSE06 with the coupling was 0.2 eV narrower than measured on average, and it can be 1 eV narrower in an ionic crystal."], "values": {"band_gap_eV": 2.24, "gap_type": "direct", "valence_top_at": "Γ", "conduction_bottom_at": "Γ", "least_direct_gap_eV": 2.24, "band_gap_with_spin_orbit_eV": 2.11, "least_direct_gap_with_spin_orbit_eV": 2.11}, "structure": {"cell": {"a": 7.48, "b": 4.383, "c": 7.514, "beta": 108.89}, "sites": [["Na", "1a", 0, 0, 0], ["Sr", "1f", 0, 0.5, 0.5], ["Sr", "1g", 0.5, 0, 0.5], ["La", "1e", 0.5, 0.5, 0], ["Se", "2m", 0.255, 0, 0.7595], ["Se", "2n", 0.2556, 0.5, 0.2452]], "relaxed_in": "r²SCAN+rVV10", "starting_structure": "a calculated one from the Alexandria database"}, "ground_state": {"method": "r²SCAN+rVV10", "program": "dft", "energy_above_hull_meV_per_atom": 25, "band_gap_eV": 1.83, "magnetic_order": "none"}, "run_times": {"this_property": ["HSE06 single point with band energies, 2 runs (8 atoms): 7 s (16 k-points, bands at 2 k-points) and 21 s (48 k-points, bands at 5 k-points) on 16 vCPUs.", "r²SCAN+SOC single point with band energies (8 atoms, 32 k-points, with a search for the band edges over many further k-points): 15 s on 16 vCPUs (Intel Xeon).", "HSE06+SOC single point (8 atoms, 16 k-points): 30 s on 16 vCPUs (AMD EPYC).", "r²SCAN single point, 2 runs (8 atoms): 5 s (48 k-points) and 22 s (168 k-points) on 4 vCPUs.", "r²SCAN single point with band energies, 2 runs (8 atoms, 48 k-points): 13 s (bands at 108 k-points) and 15 s (bands at 31 k-points) on 4 vCPUs.", "Together these used 23 vCPU-minutes."]}}